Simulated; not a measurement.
{"formula": "Sr3RhBi3", "space_group": "C2/m", "property": "band gap", "method": {"name": "HSE06, without phonons or spin–orbit coupling", "program": "dft", "known_error": "In our tests HSE06 closed several narrow gaps, of up to 0.3 eV, and an optical one of 0.75 eV. A zero can also be false where the real crystal has a lower symmetry."}, "values": {"band_gap_eV": 0.0, "band_gap_with_spin_orbit_eV": null}, "structure": {"cell": {"a": 12.194, "b": 4.631, "c": 16.628, "beta": 107.7}, "sites": [["Sr", "4i", 0.0286, 0, 0.242], ["Sr", "4i", 0.1772, 0, 0.0811], ["Sr", "4i", 0.3823, 0, 0.3913], ["Rh", "4i", 0.3238, 0, 0.604], ["Bi", "4i", 0.1283, 0, 0.4595], ["Bi", "4i", 0.2506, 0, 0.7462], ["Bi", "4i", 0.446, 0, 0.0712]], "relaxed_in": "r²SCAN+rVV10", "starting_structure": "a calculated one from the Alexandria database"}, "ground_state": {"method": "r²SCAN+rVV10", "program": "dft", "energy_above_hull_meV_per_atom": 84, "band_gap_eV": 0.0, "band_gap_with_spin_orbit_eV": 0.0, "magnetic_order": "none"}, "notes_on_the_results": {"notes": ["HSE06 with spin–orbit coupling wasn't run, since so plain a metal would have no gap with it either."]}, "run_times": {"this_property": ["HSE06 single point with band energies (14 atoms, 54 k-points, bands at 11 k-points): 41 s on 32 vCPUs (Intel Xeon)."]}}